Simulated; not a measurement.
{"formula": "Cs2Pt(SeO3)2", "space_group": "C2/m", "property": "electric field gradients and quadrupole couplings", "method": {"name": "r²SCAN", "program": "dft", "known_error": "In our tests on 74 crystals, 83 quadrupole couplings of various elements lay typically 10% from the measured ones, and within 25% four times in five, though small ones can be far off."}, "notes": ["The gradients are for atoms at rest. Vzz is the tensor's principal value of largest size. A coupling is the size of eQVzz/h, for the isotope's tabulated quadrupole moment Q (Stone, IAEA, INDC(NDS)-0833, 2021). A site's number counts its element's sites in the structure's order.", "Spin–orbit coupling is left out, which can move the gradients at and beside Pt. In our tests it moved some heavy elements' by next to nothing, and Bi's in Bi₂Se₃ by over half.", "The remaining notes are on the crystal's structure and ground state.", "In our tests on compounds of Rh, Ir, Pd, Pt or Au with oxygen or a halogen, the gap in r²SCAN was typically 30 to 50% narrower than HSE06's, which may itself be too wide.", "With spin–orbit coupling a gap in r²SCAN is usually too narrow, so it needn't be nearer the real one than the gap without."], "structure": {"cell": {"a": 13.668, "b": 5.354, "c": 7.617, "beta": 121.04}, "sites": [["Cs", "4i", 0.2002, 0, 0.7315], ["Pt", "2a", 0, 0, 0], ["Se", "4i", 0.4701, 0, 0.6996], ["O", "4i", 0.3889, 0, 0.1565], ["O", "8j", 0.0819, 0.2478, 0.2303]], "relaxed_in": "r²SCAN", "starting_structure": "a calculated one from the Alexandria database"}, "values": {"sites": {"Cs": {"Vzz_1e21_V_per_m2": 1.34, "asymmetry": 0.55, "isotope": "133Cs", "quadrupole_coupling_size_MHz": 0.111, "highest_NQR_line_MHz": 0.023}, "Pt": {"Vzz_1e21_V_per_m2": null}, "Se": {"Vzz_1e21_V_per_m2": -34.6, "asymmetry": 0.04}, "O1": {"Vzz_1e21_V_per_m2": 14.1, "asymmetry": 0.15, "Vzz_axis": "towards a neighbouring Se", "isotope": "17O", "quadrupole_coupling_size_MHz": 8.73, "highest_NQR_line_MHz": 2.61}, "O2": {"Vzz_1e21_V_per_m2": 14.2, "asymmetry": 0.57, "Vzz_axis": "at 12° to its shortest bond (to Se)", "isotope": "17O", "quadrupole_coupling_size_MHz": 8.81, "highest_NQR_line_MHz": 2.5}}}, "ground_state": {"method": "r²SCAN", "program": "dft", "energy_above_hull_meV_per_atom": 74, "magnetic_order": "none"}, "notes_on_the_results": {"notes": ["In 10²¹ V/m², Vzz comes out as −6.3 (asymmetry 0.03) at Pt. That isn't given as a value, since it's what is left of large parts that cancel, on which our codes have disagreed.", "By Löwdin's projections, O1's p orbital along the axis of Vzz holds 1.38 electrons, and the two across it 1.76 each on average; O2's p orbital along the axis of Vzz holds 1.39 electrons, and the two across it 1.77 each on average. These counts move charge from anions to cations, so they compare only between sites with like neighbours, and to about 0.03 electron. In our tests such counts followed large changes of a gradient, but not always those of about 10%."]}, "run_times": {"this_property": ["r²SCAN single point with electric field gradients (11 atoms, 200 k-points): 23 s on 4 vCPUs (Intel Xeon).", "r²SCAN single point (11 atoms, 200 k-points): 39 s on 4 vCPUs (Intel Xeon).", "Together these used 4.1 vCPU-minutes."]}}